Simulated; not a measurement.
{"formula": "BaAg2Te2Se6", "space_group": "P-1", "property": "electric field gradients and quadrupole couplings", "method": {"name": "r²SCAN+rVV10", "program": "dft", "known_error": "In our tests on 74 crystals, 83 quadrupole couplings of various elements lay typically 10% from the measured ones, and within 25% four times in five, though small ones can be far off."}, "notes": ["The gradients are for atoms at rest. Vzz is the tensor's principal value of largest size. A coupling is the size of eQVzz/h, for the isotope's tabulated quadrupole moment Q (Stone, IAEA, INDC(NDS)-0833, 2021). A site's number counts its element's sites in the structure's order.", "Spin–orbit coupling is left out, which can move the gradients at and beside Te. In our tests it moved some heavy elements' by next to nothing, and Bi's in Bi₂Se₃ by over half.", "The remaining notes are on the crystal's structure and ground state.", "r²SCAN+rVV10 puts Cu's and Ag's filled d levels too high, so such a compound's gap is typically 0.6 to 1.1 eV too narrow, and can close."], "caution": "Some of these results are doubtful; see the notes after them.", "values": {"sites": {"Ag": {"Vzz_1e21_V_per_m2": -10.2, "asymmetry": 0.28}, "Ba": {"Vzz_1e21_V_per_m2": 6.66, "asymmetry": 0.91, "Vzz_axis": "at 40° to its shortest bond (to Se)", "isotope": "137Ba", "quadrupole_coupling_size_MHz": 38.0, "highest_NQR_line_MHz": 21.4}, "Te": {"Vzz_1e21_V_per_m2": -8.76, "asymmetry": 0.11}, "Se1": {"Vzz_1e21_V_per_m2": 35.8, "asymmetry": 0.79}, "Se2": {"Vzz_1e21_V_per_m2": 24.7, "asymmetry": 0.37}, "Se3": {"Vzz_1e21_V_per_m2": 29.8, "asymmetry": 0.94}}}, "structure": {"cell": {"a": 6.883, "b": 7.125, "c": 7.34, "alpha": 63.59, "beta": 79.54, "gamma": 68.34}, "sites": [["Ag", "2i", 0.4915, 0.867, 0.3003], ["Ba", "1a", 0, 0, 0], ["Te", "2i", 0.0334, 0.656, 0.6627], ["Se", "2i", 0.2503, 0.5563, 0.3737], ["Se", "2i", 0.2654, 0.921, 0.6145], ["Se", "2i", 0.2863, 0.2921, 0.9619]], "relaxed_in": "r²SCAN+rVV10", "starting_structure": "a calculated one from the Alexandria database"}, "ground_state": {"method": "r²SCAN+rVV10", "program": "dft", "energy_above_hull_meV_per_atom": 73, "magnetic_order": "none"}, "notes_on_the_results": {"notes": ["Where the asymmetry is near 1, Vzz's sign and axis say little."]}, "run_times": {"this_property": ["r²SCAN+rVV10 single point with electric field gradients (11 atoms, 150 k-points): 16 s on 16 vCPUs (AMD EPYC)."]}}